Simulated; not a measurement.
{"formula": "Cr3C", "space_group": "Cmcm", "property": "magnetic moments under pressure", "method": {"name": "r²SCAN, from cells of slightly less and more volume with the shape and atoms relaxed, at 0 K", "program": "dft", "known_error": "In our tests of r²SCAN on three strongly magnetic metals, the net moment's fall with pressure was within 12% of the measured one in two of them, but three times too small in YFe₂, and in 29 crystals whose d ln m/d ln V was 1 or more, another meta-GGA found no magnetic order in half, and typically differed by a factor of two in the rest."}, "notes": ["r²SCAN can give V, Cr or Mn moments that are too large, or that the real metal lacks, and may then make it far too soft. In one test, on ten metals in which a third or more of the atoms were of those elements and had at least 1 μB, three bulk moduli were 24 to 43% below the measured ones, and the rest within 18%.", "The remaining notes are on the crystal's structure and ground state.", "r²SCAN puts the magnetic metals Cr, Fe and Co too low in energy beside many of their compounds, so one that has been made can seem unstable, most of all where that element is among its competing phases.", "r²SCAN can give a metal moments that are too large, or that the real one lacks, and can choose the wrong order."], "caution": "Some of these results are doubtful; see the notes after them.", "structure": {"cell": {"a": 2.826, "b": 8.743, "c": 6.569}, "sites": [["Cr", "4c", 0, 0.0708, 0.25], ["Cr", "8f", 0, 0.3514, 0.0627], ["C", "4c", 0, 0.7472, 0.25]], "relaxed_in": "r²SCAN", "starting_structure": "a calculated one from the Alexandria database"}, "values": {"log_moment_slope_with_log_volume": 3.92, "hydrostatic_bulk_modulus_GPa": 142}, "ground_state": {"method": "r²SCAN", "program": "dft", "energy_above_hull_meV_per_atom": 116, "magnetic_order": "antiferromagnetic"}, "notes_on_the_results": {"notes": ["With 2% less and more volume (steps of 0.02 in ln V), and the shape and atoms relaxed, in the same magnetic order, the pressure changes by +3.04 and −2.64 GPa, which is a bulk modulus of 142 GPa. Each 1% of volume changes a by 0.21%, b by 0.51% and c by 0.29%.", "The integral of the spin density's size, which is 1.38 μB per atom, changes by −7.90% when squeezed and by +7.79% when stretched, so d ln m/d ln V is 3.92.", "Its elastic constants didn't settle whether the structure is mechanically stable, and these results are for it with its symmetry kept."]}, "run_times": {"this_property": ["r²SCAN relaxation in a fixed cell, 8 runs (16 atoms, 600 k-points, spin-polarised): from 24 s (2 steps) to 42 s (5 steps) on 16 vCPUs (AMD EPYC), summing to 4.3 min."]}}